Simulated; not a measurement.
{"formula": "TiAg2Zn4", "space_group": "Cmmm", "property": "orbital make-up of the electronic states", "method": {"name": "r²SCAN, with Löwdin's projections of the states", "program": "our DFT code", "known_error": "In our tests on 61 crystals, our DFT code and VASP agreed within 0.05 eV on a centre and 1 point on a share nine times in ten, but another choice of orbitals often changes a share by 10 to 60% of itself, and typically moves a centre by 0.1 eV, or by 0.3 for an early metal's d and 0.7 for a metal's p."}, "notes": ["Our DFT code projects the states on free atoms' orbitals, made orthogonal by Löwdin's method, and our own script averages over energy, so counts and shares are approximate.", "The remaining notes are on the crystal's structure and ground state.", "r²SCAN can give a metal moments that are too large, or that the real one lacks, and can choose the wrong order."], "caution": "The crystal's structure or ground state is in some doubt; see the notes after the results.", "values": {"filled_shells": null, "shares_at_the_fermi_level_percent": null}, "structure": {"cell": {"a": 2.855, "b": 27.105, "c": 2.811}, "sites": [["Ti", "2a", 0, 0, 0], ["Ag", "4j", 0, 0.2953, 0.5], ["Zn", "4i", 0, 0.1348, 0], ["Zn", "4j", 0, 0.429, 0.5]], "relaxed_in": "r²SCAN", "starting_structure": "a calculated one from the Alexandria database"}, "ground_state": {"method": "r²SCAN", "program": "our DFT code", "energy_above_hull_meV_per_atom": 81, "magnetic_order": "ferromagnetic", "kind_of_order_is_decided_in_this_method": false}, "notes_on_the_results": {"notes": ["A run for this analysis departs from the ground state's: a moment differs by 0.89 μB. So one of the two isn't converged, or they are in different states. For that reason its figures, which follow, don't count as the crystal's values. Filled states per atom, of the shells that this analysis covers, with their centre, and in brackets their mean energies around the 10% and the 90% mark: Ti 3d, 3.2 electrons at −1.34 eV (−4.06 to −0.20); Ag 4d, 9.9 electrons at −5.06 eV (−6.30 to −3.86); Zn 3d, 10.0 electrons at −7.72 eV (−8.33 to −7.16). Energies are from the Fermi level, and states are counted down to −12 eV, or −17 for Ti 3d and Zn 3d. A shell may have gaps between its marks, and a little weight in a distant band can pull either one far out.", "A run for this analysis departs from the ground state's: a moment differs by 0.89 μB. So one of the two isn't converged, or they are in different states. For that reason its figures, which follow, don't count as the crystal's values. States at the Fermi level, per eV and per atom of each element: Ti 3d 1.189, Ag 4d 0.028 and Zn 3d 0.007. So the states there are 51% Ti 3d, 2% Ag 4d, 1% Zn 3d and 46% in other orbitals. All the states, of both spins, per eV and atom: 0.336 at the Fermi level. Below it they average 0.448 over 0.3 eV and 0.418 over 1.5 eV, and above it 0.406 and 0.361. Within 1.5 eV of the Fermi level, and averaged over about 0.1 eV, that density is highest (0.50) at −0.35 eV. It is lowest (0.26) at +0.80 eV.", "The remaining notes are on the crystal's structure and ground state.", "The magnetic order is undecided, since the lowest states are too close to rank with confidence."]}, "run_times": {"this_property": ["Our DFT code, r²SCAN single point with density of states, 3 runs (7 atoms, 23×23×23 k-mesh for the density of states, spin-polarised): from 6.0 min (19×19×19 k-mesh) to 7.0 min (1,872 k-points) on 16 vCPUs (AMD EPYC), summing to 20 min."]}}